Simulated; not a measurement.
{"formula": "Ni5Pt", "space_group": "C2/m", "property": "surface energy and work function", "of": {"face": "(0 1 0)", "termination": "2 Ni, with NiPt at 1.28 Å beneath it as cut"}, "method": {"name": "r²SCAN on a slab", "program": "dft", "known_error": "In our r²SCAN tests on four faces of Fe and Ni, work functions were 0.25 to 1.0 eV too low, and Fe's mean surface energy matched measurement; other magnets' are untested."}, "notes": ["The slab was started in the crystal's magnetic order, and no other was tried at the face.", "The surface stress is rough: in our test on one face of a metal, it went from 0.8 to 1.9 N/m with the mesh and the thickness.", "The moments are sizes, for each element's outermost atoms, however deep those lie. Each is within a sphere whose radius is about 0.4 of its atom's shortest bond, so a change in that bond at the face changes the value by that alone.", "The cut breaks 55.1 Ni–Ni (2.50 to 2.53 Å) and 11.0 Ni–Pt (2.54 Å) bonds per nm², for the two new faces together.", "The slab is bare and stoichiometric. A learned potential (PET-OMat) chose its cut and starting positions, from which r²SCAN relaxed it. A reconstruction may have been missed, and no other thickness was tried.", "The values leave out spin–orbit coupling.", "The remaining notes are on the crystal's structure and ground state.", "r²SCAN can give a metal moments that are too large, or that the real one lacks, and can choose the wrong order."], "values": {"surface_energy_J_per_m2": 2.31, "work_function_eV": 4.29, "tensile_surface_stress_averaged_over_directions_N_per_m": 0.5, "outer_atoms_move_out_from_slab_middle_A": {"Ni": -0.15}, "moment_within_spheres_of_topmost_atoms_μB": {"Ni": 0.96, "Pt": 0.32}, "their_moment_within_spheres_in_the_crystal_μB": {"Ni": 0.81, "Pt": 0.32}}, "structure": {"cell": {"a": 4.385, "b": 7.604, "c": 4.388, "beta": 109.28}, "sites": [["Ni", "2a", 0, 0, 0], ["Ni", "4g", 0, 0.3285, 0], ["Ni", "4h", 0, 0.1664, 0.5], ["Pt", "2d", 0, 0.5, 0.5]], "relaxed_in": "r²SCAN", "starting_structure": "a calculated one from the Alexandria database", "slab": {"atoms": 18, "thickness_A": 11.4, "surface_cell": {"a": 4.39, "b": 4.39, "gamma": 109.3}}}, "ground_state": {"method": "r²SCAN", "program": "dft", "energy_above_hull_meV_per_atom": 8, "magnetic_order": "ferromagnetic"}, "run_times": {"this_property": ["The learned potential PET-OMat, first guess at the structure, which DFT may not use (6 atoms): 11 s on 4 vCPUs (AMD EPYC).", "The learned potential PET-OMat, screening and relaxations of candidate slabs, 4 runs (at most 96 atoms): from 25 s (1 face) to 2.3 min (15 faces) on 16 vCPUs (AMD EPYC), summing to 4.3 min.", "r²SCAN relaxation in a fixed cell, 4 runs (spin-polarised, cell with vacuum): from 67 s (18 atoms, 81 k-points, 4 steps) to 4.9 min (36 atoms, 45 k-points, 5 steps) on 16 vCPUs (Intel Xeon), summing to 11 min.", "r²SCAN single point, 8 runs (spin-polarised): from 52 s (6 atoms, 2,704 k-points) to 6.0 min (36 atoms, 91 k-points, cell with vacuum) on 16 vCPUs (Intel Xeon), summing to 22 min.", "Together these used 10 vCPU-hours.", "These runs were for 4 cuts of its faces together."]}}